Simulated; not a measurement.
{"formula": "KAlS2", "space_group": "C2/c", "property": "effective masses", "method": {"name": "r²SCAN+rVV10 without spin–orbit coupling or phonons, as the bare bands' conductivity masses, averaged over each edge's carriers at 300 K", "program": "The DFT code and BoltzTraP2 26.3.1", "known_error": "In our tests against HSE06 with spin–orbit coupling, r²SCAN's mean masses were 8% off for the electrons of 12 semiconductors and 13% off for the holes of nine, which were mostly too light."}, "notes": ["A carrier's mass is the harmonic mean over directions.", "The distance to the next band is the least at one k-point, among the states within 0.1 eV of the edge.", "The remaining notes are on the crystal's structure and ground state.", "The gap in r²SCAN+rVV10 is typically 20 to 30% too narrow, by our tests."], "caution": "The crystal's structure or ground state is in some doubt; see the notes after the results.", "values": {"electron_mass_mₑ": 0.35, "electron_masses_by_direction_mₑ": {"at 14° from the normal to the ab plane": 0.29, "at 14° from a": 0.37, "along b": 0.4}, "electron_density_of_states_mass_mₑ": 0.35, "effective_density_of_conduction_states_at_300_K_per_cm3": 5.1e+18, "conduction_bottom_at": "Γ", "distance_to_the_next_conduction_band_eV": 0.34, "hole_mass_mₑ": 1.9, "hole_masses_by_direction_mₑ": {"at 9° from [10−1]": 1.0, "at 9° from [101]": 2.1, "along b": 9.7}, "hole_density_of_states_mass_mₑ": 3.1, "effective_density_of_valence_states_at_300_K_per_cm3": 1.3e+20, "valence_top_at": "Γ", "distance_to_the_next_valence_band_eV": 0.34}, "structure": {"cell": {"a": 7.625, "b": 10.708, "c": 5.774, "beta": 118.62}, "sites": [["K", "4e", 0, 0.1373, 0.25], ["Al", "4e", 0, 0.5074, 0.25], ["S", "8f", 0.1894, 0.3901, 0.1299]], "relaxed_in": "r²SCAN+rVV10", "starting_structure": "a calculated one, made by putting other elements into a structure from the Materials Project or the Crystallography Open Database and relaxing it with the learned potential PET-OMat"}, "ground_state": {"method": "r²SCAN+rVV10", "program": "dft", "energy_above_hull_meV_per_atom": 47, "magnetic_order": "none"}, "notes_on_the_results": {"notes": ["The remaining notes are on the crystal's structure and ground state.", "The crystal lies 47 meV per atom above another structure of this formula, one from Alexandria in space group C2/c too but with its atoms arranged differently."]}, "run_times": {"this_property": ["r²SCAN+rVV10 single point with band energies, 3 runs (8 atoms, 45 k-points): from 6 s (bands at 1 k-point) to 13 s (bands at 76 k-points) on 4 vCPUs (Intel Xeon), summing to 29 s.", "r²SCAN+rVV10 single point with band energies, 4 runs (8 atoms, 45 k-points): from 5 s (bands at 260 k-points) to 11 s (bands at 320 k-points) on 16 vCPUs, summing to 33 s.", "BoltzTraP2, band interpolation and Boltzmann transport (8 atoms, 5 bands, 610 irreducible k-points): 27 s on 4 vCPUs (Intel Xeon).", "Together these used 13 vCPU-minutes."]}}